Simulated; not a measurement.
{"formula": "Ag4MnSe4", "space_group": "I-42m", "property": "magnetic ground state among collinear orders", "method": {"name": "r²SCAN", "program": "dft", "known_error": "On metals of V to Ni other than oxides and halides in our tests, it told rightly whether a magnet has a net moment or is an antiferromagnet in 82 of 96, made strong magnets' net moments 14% too large on average, and gave moments to 13 of 22 that have no magnetic order. Its competing phases and elements may have used any of our builds. Put on one zero, their energies agreed within 0.13 meV per atom in nine of ten, but about one magnetic run in fifty ended in another state."}, "notes": ["The moments are spins alone, and a site's is that within a sphere whose radius is about 0.4 of its atom's shortest bond.", "A label such as Ag1 counts that element's sites, in the structure's order.", "The polarisation is averaged over about 0.1 eV.", "Moments that are too large can reverse the polarisation's sign, as they do in iron.", "In our tests r²SCAN made most magnetic metals' net moments too large, a few by over half. A weak moment can be several times too large, and even a large one may not be real."], "caution": "Some of these results are doubtful; see the notes after them.", "structure": {"cell": {"a": 6.076, "c": 10.967}, "sites": [["Ag", "4c", 0, 0.5, 0], ["Ag", "4e", 0, 0, 0.369], ["Mn", "2a", 0, 0, 0], ["Se", "8i", 0.2037, 0.2037, 0.1477]], "relaxed_in": "r²SCAN", "starting_structure": "a calculated one from the Alexandria database"}, "values": {"magnetic_order": "ferromagnetic", "kind_of_order_is_decided_in_this_method": true, "net_moment_μB_per_formula_unit": 3.06, "magnetisation_T": 0.18, "site_moments_μB": {"Ag1": -0.04, "Ag2": -0.05, "Mn": 3.48, "Se": -0.1}, "spin_polarisation_at_fermi_level_percent": 43, "list_of_orders": [{"order": "parallel spins", "energy_meV_per_magnetic_atom": 0}, {"order": "spins opposed in 1/4 of the Mn–Mn pairs at 6.08 Å and 1/4 at 6.97 Å", "energy_meV_per_magnetic_atom": 44}, {"order": "spins opposed in all of the Mn–Mn pairs at 6.08 Å and half at 6.97 Å", "energy_meV_per_magnetic_atom": 83}, {"order": "spins opposed in half of the Mn–Mn pairs at 6.08 Å and half at 6.97 Å", "energy_meV_per_magnetic_atom": 88}]}, "ground_state": {"method": "r²SCAN", "program": "dft", "energy_above_hull_meV_per_atom": 82}, "notes_on_the_results": {"notes": ["By their coarse meshes of k-points, the list's energies can be several meV off.", "This is the lowest state found from five collinear starts. The list's distances and energies, per Mn, are from rougher runs with fewer k-points, on the structure relaxed from parallel spins. With the two compared states relaxed and with the full k-points, the best other state of short period (spins opposed in all of the pairs at 6.08 Å and half at 6.97 Å) lies 77 meV per Mn higher. An order that turns over less often, as with two layers up and two down, or unevenly, as with one spin in four, lies closer to parallel spins, at +44 meV per Mn in the rougher runs, but isn't counted as the best other state. The list leaves out further states, from +157 up.", "It isn't a half-metal: the minority spin has a gap of 1.14 eV, but the Fermi level lies 0.06 eV below it."]}}